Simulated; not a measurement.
{"step": "CHOH* → CH* + OH*", "face": "IrSi(011)", "about": "Part of a network of reactions for the thermal atomic layer deposition of IrSi on itself. The slab was cut from the crystal at rev-vdW-DF2's lattice (a = 5.556, b = 3.295, c = 6.265 Å), and is 7.4 Å thick, with its lowest 50% of atoms held and Si outermost. In rev-vdW-DF2 it had the lowest surface energy, by only 1 to 3%, of 38 endings of 9 low-index faces that aren't polar, each in its smallest cell, at chemical potentials midway between those of the film's equilibria with its two neighbouring solids. In rev-vdW-DF2's tests of this slab with Cl, CO and an adatom, a finer k-mesh than the energies' moved an energy of adsorption by up to 0.03 eV (1.6%), and more held layers by 0.07 eV (4.1%), where the percentages are of those energies' mean size.", "method": "Plane-wave PAW DFT in our DFT code. rev-vdW-DF2 made the structures and vibrations, from starts that learned potentials proposed, and r²SCAN+rVV10, optB88-vdW and RPBE are single points on those structures. optB88-vdW is close kin to rev-vdW-DF2, so their agreement shows little, and RPBE has no dispersion, so it binds large fragments too weakly. A star marks what is adsorbed. Each fragment is alone in its cell on a clean face, where a film that grows is crowded and rough. Energies are electronic, with no zero-point energy unless they say so. The slab is Ir48Si48, with its lowest 48 atoms held, in a cell of 1.57 nm² by 22.5 Å, with a dipole correction. Its k-mesh is 2×2 shifted for structures and 2×2 shifted for energies, which are extrapolated from a Gaussian smearing of 0.2 eV. Each energy had a search for lower electronic states. rev-vdW-DF2's also tested for a magnet, and the other methods have spin only where it found one. Wavenumbers are with the slab held still, so by the reduced mass the stretch of a bond to one of its atoms is too low, by up to about half where that atom is much the lighter. Reactants and products are each at their lowest found, and apart, from runs that aren't among those timed here. Atoms count as bonded within 1.22 times the sum of their covalent radii plus 0.1 Å, and hollows of different stacking aren't told apart.", "search": "The learned potential PET-MAD began 18 scans and 40 guesses with the bonds half made, and refined the lowest, which it also tried at 24 other places. Another learned potential climbed from 32 copies of the lowest tops. DFT tried 3 of the lowest paths, and a lower one may exist. Moves between sites and conformers are taken to be faster than the step. One calculator jumped between all these structures, which is the likely cause of any warning on its trajectory's energy.", "known_errors": ["Against 15 barriers of small molecules on Ru, Rh, Ir and NiAl, derived from measurements (three are those of functionals that match molecular beams, one of them RPBE), the mean absolute error was 0.41 eV (46% of the mean size) in rev-vdW-DF2, 0.50 (55%) in r²SCAN+rVV10, 0.35 (39%) in optB88-vdW and 0.16 (18%) in RPBE. On average rev-vdW-DF2 put the 7 from the gas 0.56 eV (77%) too low, the 5 splittings on the surface 0.29 eV (31%) too low and the 3 recombinations 0.28 eV (22%) too high. In rev-vdW-DF2, 29 differences between them of over 0.2 eV (0.87 on average) were 58% off, and 86% had the right sign. So rev-vdW-DF2 missed our pass mark (0.2 eV and 25%, with differences under 50% off and 85% right in sign). RPBE met it. Trends between faces are barely tested. No measured case had a halogen, a precursor or a large ligand, or was on Mo or a silicide.", "A random 162 steps were searched again on PET-MAD alone, about three times as hard and from another seed. In rev-vdW-DF2 its top was over 0.1 eV lower (about 14% of a typical barrier) in 24, and that much higher in 11. Only 10 of the lower ones were converged saddles that lead to the products, and those were at most 0.5 eV lower.", "As a test of the program alone, VASP made r²SCAN+rVV10 single points on the same structures for 1099 steps of smaller fragments without spin. Its barriers differed from our DFT code's by a mean 0.004 eV (0.6% of their mean size), and by at most 0.03."], "outcome": "The top is a saddle that was converged on DFT's forces, with a negative curvature along its mode. DFT relaxations from its two sides gave the structures before and after it. Those could stop at 0.05 eV/Å, so either may be a shelf and no true minimum.", "top_above_the_reactants_eV": {"rev-vdW-DF2": 0.08, "r²SCAN+rVV10": 0.08, "optB88-vdW": 0.05, "RPBE": 0.12, "range": "0.07 eV, of values near zero (0.03 eV without RPBE)"}, "reaction_energy_eV": {"rev-vdW-DF2": -0.74, "r²SCAN+rVV10": -0.92, "optB88-vdW": -0.76, "RPBE": -0.73, "range": "0.19 eV, 24% of their mean size (0.18 eV without RPBE)", "signs": "agree"}, "rates": {"about": "By transition-state theory, at kT/h over the highest in free energy of the top and the two sides, with no tunnelling, diffusion or count of equivalent paths. Where two fragments meet, a constant is per site, and is to be multiplied by both coverages. The adsorbate's atoms vibrate harmonically on a rigid slab, with imaginary modes and those under 50 cm⁻¹ raised to that, which understates the entropy of what is loosely bound.", "°C": [200, 300, 400], "forward": {"rev-vdW-DF2_zero_point_change_to_the_top_eV": -0.05, "rev-vdW-DF2_prefactor_over_the_top_at_300_°C_per_s": "2.2e+12", "log10_rate_constant_per_s": {"rev-vdW-DF2": [12.0, 12.1, 12.2], "r²SCAN+rVV10": [12.1, 12.2, 12.2], "optB88-vdW": [12.4, 12.4, 12.4], "RPBE": [11.6, 11.7, 11.9], "range": [0.8, 0.7, 0.5], "range_without_RPBE": [0.4, 0.3, 0.2]}}, "backward": {"rev-vdW-DF2_zero_point_change_to_the_top_eV": 0.03, "rev-vdW-DF2_prefactor_over_the_top_at_300_°C_per_s": "1.8e+12", "log10_rate_constant_per_s": {"rev-vdW-DF2": [3.2, 4.8, 5.9], "r²SCAN+rVV10": [1.4, 3.3, 4.6], "optB88-vdW": [3.4, 5.0, 6.0], "RPBE": [2.9, 4.5, 5.7], "range": [2.0, 1.7, 1.4], "range_without_RPBE": [2.0, 1.7, 1.4]}}}, "in_rev-vdW-DF2": {"apart": {"CHOH*": "C to 2 Ir", "CH*": "C to 2 Ir and 1 Si", "OH*": "O to 1 Si"}, "along_the_path": {"before": {"eV_against_the_top_on_the_structures_mesh": -0.04, "parting_C1–O3_Å": 1.56, "bonded": "C to 2 Ir; O to 1 Si"}, "top": {"eV_against_the_top_on_the_structures_mesh": 0.0, "parting_C1–O3_Å": 1.79, "bonded": "C to 2 Ir; O to 1 Si"}, "after": {"eV_against_the_top_on_the_structures_mesh": -0.8, "parting_C1–O3_Å": 2.98, "bonded": "C to 2 Ir; O to 1 Si"}}, "at_the_top": {"bonds_to_the_slab_Å": {"C1–Ir(s)": [2.02, 2.02], "O3–Si(s)": [1.82]}, "own_bonds_Å": {"C1–H2": 1.09, "O3–H4": 0.98}, "bader_charge_e": -0.64, "bader_charges_e": {"C1": -0.13, "H2": 0.09, "O3": -1.18, "H4": 0.57}, "work_function_eV": {"clean": 4.95, "with_it": 4.74}, "d_band_centre_of_the_bonded_atoms_when_clean_eV": -2.1, "largest_move_of_a_slab_atom_Å": 0.38, "wavenumbers_cm-1": "273i 181 320 447 461 614 650 817 940 1098 3047 3518", "structure_Å": "C1 0.00 0.00 0.93; H2 0.27 0.51 1.86; O3 -1.53 -0.64 1.59; H4 -1.43 -1.60 1.74; Ir(s) -0.60 0.87 -0.79; Ir(s) 1.33 -1.00 -0.23; Si(s) -2.54 -0.36 0.10"}}, "run_times": ["a search for a fragment's poses with the learned potential PET-MAD (100 atoms): 104 s on 16 vCPUs (AMD EPYC).", "a search for a step's saddles with the learned potential PET-MAD (100 atoms): 829 s on 16 vCPUs (AMD EPYC).", "rev-vdW-DF2 search for a saddle and its ends in our DFT code, with the learned potential PET-MAD choosing the steps (100 atoms): 909 s on 16 vCPUs (AMD EPYC).", "rev-vdW-DF2 relaxation of a slab in our DFT code (96 atoms): 55 s on 16 vCPUs (AMD EPYC).", "rev-vdW-DF2 single point on a slab in our DFT code, with a search for lower electronic states, 3 runs (96 to 100 atoms): 24 to 499 s each on 16 vCPUs (AMD EPYC).", "r²SCAN+rVV10 single point on a slab in our DFT code, with a search for lower electronic states, 2 runs (96 to 100 atoms): 126 to 131 s each on 16 vCPUs (AMD EPYC).", "optB88-vdW single point on a slab in our DFT code, with a search for lower electronic states, 2 runs (96 to 100 atoms): 24 to 34 s each on 16 vCPUs (AMD EPYC).", "RPBE single point on a slab in our DFT code, with a search for lower electronic states, 2 runs (96 to 100 atoms): 22 to 76 s each on 16 vCPUs (AMD EPYC, Intel Xeon).", "searches for saddles and their ends with a learned potential, and not DFT (100 atoms): 25 s on one shared H100.", "rev-vdW-DF2 force constants of an adsorbate by finite differences in our DFT code (100 atoms): 416 s on 16 vCPUs (AMD EPYC)."]}